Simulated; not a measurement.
{"formula": "CaSO4·2H2O", "space_group": "C2/c", "property": "orbital make-up of the electronic states", "method": {"name": "r²SCAN+rVV10, with Löwdin's projections of the states", "program": "our DFT code", "known_error": "In our tests on 61 crystals, our DFT code and VASP agreed within 0.05 eV on a centre and 1 point on a share nine times in ten, but another choice of orbitals often changes a share by 10 to 60% of itself, and typically moves a centre by 0.1 eV, or by 0.3 for an early metal's d and 0.7 for a metal's p."}, "notes": ["Our DFT code projects the states on free atoms' orbitals, made orthogonal by Löwdin's method, and our own script averages over energy, so counts and shares are approximate.", "A shell's centre is the mean energy of the middle 80% of its filled states, over all its element's atoms, and its marks are the means around their 10% and 90% points. Its count includes its share of the bonds, so a formally empty shell has one too.", "What a shell has below the lowest energy that is counted, as in the 2s bands of N, O and F, is left out, so its count can be short.", "Energies are from the valence-band top, and states are counted down to −12 eV. A shell may have gaps between its marks, so its centre is a mean and needn't be a level. Weight in a distant band can pull a mark far out, and the centre too.", "The shares of the highest filled and the lowest empty state are means over any states that are degenerate with them. Those within 0.3 eV can differ, since a flatter band nearby can outweigh that state.", "The empty d shell of Ca is projected on for the shares, and not for the counts.", "The d shell of Ca is wide enough to take in part of the neighbours' states, so its weight in the filled states can be too high.", "The remaining notes are on the crystal's structure and ground state.", "The gap in r²SCAN+rVV10 is typically 20 to 30% too narrow, by our tests."], "caution": "Some of these results are doubtful; see the notes after them.", "structure": {"cell": {"a": 6.224, "b": 15.019, "c": 5.647, "beta": 115.06}, "sites": [["Ca", "4e", 0, 0.1681, 0.25], ["H", "8f", 0.2366, 0.4133, 0.244], ["H", "8f", 0.2492, 0.0024, 0.5886], ["S", "4e", 0, 0.6731, 0.25], ["O", "8f", 0.0866, 0.2712, 0.5929], ["O", "8f", 0.2036, 0.3827, 0.9205], ["O", "8f", 0.2195, 0.0662, 0.5775]], "relaxed_in": "r²SCAN+rVV10", "starting_structure": "a measured one from the Crystallography Open Database"}, "values": {"filled_shells": {"H 1s": {"electrons_per_atom": 0.3, "centre_eV": -6.24, "lower_mark_eV": -7.5, "upper_mark_eV": -3.5}, "S 3p": {"electrons_per_atom": 1.2, "centre_eV": -5.71, "lower_mark_eV": -6.6, "upper_mark_eV": -3.9}, "O 2p": {"electrons_per_atom": 5.0, "centre_eV": -2.59, "lower_mark_eV": -6.5, "upper_mark_eV": -0.2}}, "shares_within_0.3_eV_of_the_valence_band_top_percent": {"O 2p": 98, "Ca 3d": 1, "the rest": 1}, "shares_within_0.3_eV_of_the_conduction_band_bottom_percent": {"H 1s": 26, "O 2p": 4, "Ca 3d": 2, "the rest": 69}, "shares_of_the_highest_filled_state_percent": {"O 2p": 99, "the rest": 1}, "shares_of_the_lowest_empty_state_percent": {"H 1s": 24, "O 2p": 3, "Ca 3d": 1, "the rest": 72}}, "ground_state": {"method": "r²SCAN+rVV10", "program": "our DFT code", "energy_above_hull_meV_per_atom": 2, "magnetic_order": "none"}, "notes_on_the_results": {"notes": ["The rest of the states lies in shells that aren't named, such as most elements' outer s, or in no orbital, as between the atoms. At the conduction-band bottom it is so large that the named shells are a poor description. Most metals' empty p shells aren't projected on, so their neighbours' counts and shares take in part of that weight.", "The remaining notes are on the crystal's structure and ground state.", "Learned potentials relaxed some other structures of this formula and put them higher, and DFT didn't calculate them, so one may still be lower."]}, "run_times": {"this_property": ["Our DFT code, r²SCAN+rVV10 single point with density of states, 2 runs (24 atoms, 5×5×5 k-mesh, 11×11×11 k-mesh for the density of states): 36 to 42 s each on 16 vCPUs (AMD EPYC).", "Of these, the runs added for the analysis of the shells (methods run: r²SCAN+rVV10) used 9.6 vCPU-minutes.", "Of these, the runs added for the analysis of the band edges (methods run: r²SCAN+rVV10) used 11 vCPU-minutes.", "A calculation may also rest on runs that weren't added for it."]}}